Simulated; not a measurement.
{"formula": "CrSeBr", "space_group": "P3m1", "property": "Bader charges", "method": {"name": "r²SCAN+rVV10, with Bader's analysis of the density", "program": "our DFT code", "known_error": "In our tests on over 100 crystals, our DFT code's and VASP's mean charges of an element differed by 0.01 e in the median, and by about 0.3 e at most, in perchlorates, where our DFT code's match a calculation with all the electrons."}, "notes": ["A Bader charge is not an oxidation state: in a salt it's usually smaller, and in an alloy it also counts how the atoms share the space.", "Our own script averages the atoms' charges, and gives any maximum of the density on a bond between two like atoms of a non-metal or metalloid to those atoms.", "The remaining notes are on the crystal's structure and ground state.", "Without a U, the gap in r²SCAN+rVV10 of a compound with moments on an open d shell can be several times too narrow.", "r²SCAN+rVV10 can choose the wrong magnetic order, or give one to a crystal that really has none."], "caution": "The crystal's structure or ground state is in some doubt; see the notes after the results.", "structure": {"cell": {"a": 3.606, "c": 6.159}, "sites": [["Cr", "1a", 0, 0, 0], ["Se", "1b", "1/3", "2/3", 0.2175], ["Br", "1c", "2/3", "1/3", 0.7431]], "relaxed_in": "r²SCAN+rVV10", "starting_structure": "a calculated one from the Alexandria database"}, "values": {"mean_charges_e": {"Cr": 1.29, "Se": -0.72, "Br": -0.58}, "mean_basin_volumes_Å3": {"Cr": 10.6, "Se": 29.4, "Br": 29.4}}, "ground_state": {"method": "r²SCAN+rVV10", "program": "our DFT code", "energy_above_hull_meV_per_atom": 0, "magnetic_order": "ferromagnetic"}, "notes_on_the_results": {"notes": ["The remaining notes are on the crystal's structure and ground state.", "The gap depends on the magnetic order: on the k-points of the final runs in r²SCAN+rVV10, an order with opposed spins at +0.9 meV per Cr has a gap about 0.3 eV wider than the given order's."]}, "run_times": {"this_property": ["Our DFT code, r²SCAN+rVV10 single point with Bader charges (3 atoms, 600 k-points, spin-polarised): 33 s on 4 vCPUs (Intel Xeon)."]}}